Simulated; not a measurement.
{"formula": "CoNi6Cu2", "space_group": "P-6m2", "property": "plasma frequency and Fermi velocity", "method": {"name": "r²SCAN", "program": "The DFT code and BoltzTraP2 26.3.1", "known_error": "In our tests on 28 metals, its plasma frequencies missed the measured ones by 13% in the median and were mostly too high, most of all in the magnets Fe and FeSn, at 1.7 and 2.6 times the measured."}, "notes": ["BoltzTraP2 interpolated the bands from 1044 irreducible k-points. The sums over the Fermi surface are at 300 K, without spin–orbit coupling. The plasma frequency is Drude's, unscreened. All electrons are taken to have one mean free path λ, which isn't calculated. Correlations that make electrons heavier are left out.", "These are the figures of the magnetic order that is given, and can change much with that order.", "The remaining notes are on the crystal's structure and ground state.", "r²SCAN puts the magnetic metals Cr, Fe and Co too low in energy beside many of their compounds, so one that has been made can seem unstable, most of all where that element is among its competing phases.", "r²SCAN can give a metal moments that are too large, or that the real one lacks, and can choose the wrong order."], "caution": "The crystal's structure or ground state is in some doubt; see the notes after the results.", "structure": {"cell": {"a": 2.46, "c": 18.629}, "sites": [["Co", "1a", 0, 0, 0], ["Ni", "2g", 0, 0, 0.2159], ["Ni", "2g", 0, 0, 0.4384], ["Ni", "2h", "1/3", "2/3", 0.1076], ["Cu", "2h", "1/3", "2/3", 0.3273]], "relaxed_in": "r²SCAN", "starting_structure": "a calculated one from the Alexandria database"}, "values": {"plasma_frequency_eV": 6.37, "rms_fermi_velocity_1e5_m_per_s": 4.33, "resistivity_times_mean_free_path_1e-16_ohm_m2": 6.76, "lowest_plasma_frequency_eV": 5.05, "highest_plasma_frequency_eV": 6.93, "resistivity_times_mean_free_path_along_best_axis_1e-16_ohm_m2": 5.35, "resistivity_times_mean_free_path_along_worst_axis_1e-16_ohm_m2": 14.2, "spin_polarisation_of_current_percent": 43}, "ground_state": {"method": "r²SCAN", "program": "dft", "energy_above_hull_meV_per_atom": 91, "magnetic_order": "ferromagnetic", "kind_of_order_is_decided_in_this_method": false}, "notes_on_the_results": {"notes": ["The plasma frequency is 6.93 eV in the ab plane and 5.05 along c, with a root mean square of 6.37.", "The resistivity times λ is 5.35 × 10⁻¹⁶ Ω m² in the ab plane and 14.2 along c, with a harmonic mean of 6.76.", "The mean plasma frequency is 5.38 eV for the majority spin and 3.41 eV for the minority spin, which add in squares. In these sums the two spins have 0.15 and 0.74 states per eV and atom, with root-mean-square velocities of 8.83 and 2.55 × 10⁵ m/s. With one relaxation time, the current's spin polarisation is 43%, in favour of the majority spin.", "The remaining notes are on the crystal's structure and ground state.", "The magnetic order is undecided, since the lowest states are too close to rank with confidence."]}, "run_times": {"this_property": ["r²SCAN single point with band energies, 10 runs (9 atoms, 1,600 k-points, spin-polarised): from 24 s (bands at 200 k-points) to 93 s (bands at 348 k-points) on 16 vCPUs, summing to 9.9 min.", "BoltzTraP2, band interpolation and Boltzmann transport, 4 runs (9 atoms, 29 bands): from 52 s (80 irreducible k-points) to 64 s (1,044 irreducible k-points) on 4 vCPUs (AMD EPYC), summing to 3.9 min.", "Together these used 2.9 vCPU-hours."]}}